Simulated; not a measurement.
{"formula": "K3CaHP2O8", "space_group": "C2/m", "property": "Seebeck coefficient against doping and temperature", "of": {"carriers": "electrons"}, "method": {"name": "Boltzmann equation at a constant relaxation time, on r²SCAN's bands with spin–orbit coupling", "program": "The DFT code and BoltzTraP2 26.3.1", "known_error": "In our only tests with gaps over 1 eV in r²SCAN, on three oxides and TiCoSb, whose gaps reach 2.2 eV, it fell short of all 14 measured coefficients, typically by a third."}, "notes": ["BoltzTraP2 interpolated the bands from 157 k-points that symmetry leaves distinct, and misses further points near the edges by about 1 meV.", "Each mass is that of one parabolic band with as many electrons and the same conductivity or Seebeck coefficient.", "The values without an axis are for grains of all orientations side by side. In so low a symmetry the axes are the conductivity's principal ones, which are found anew at each doping and temperature.", "While one sign of carrier conducts, the coefficient depends on how the relaxation time changes with energy, and not on its length. The second set of values has scattering in proportion to the density of states, which in doped crystals missed measurements by more, nearly always falling short, and sometimes had the wrong sign.", "The highest power factor is sought among the dopings of 10¹⁷ to 10²¹ per cm³ that give the coefficient the carriers' own sign, and leave the Fermi level within 0.5 eV of the gap.", "Doping only moves the Fermi level in the static crystal's bands, which is crude at 10²¹ per cm³. Phonon drag and polarons are left out, and whether the crystal can be so doped or so heated isn't calculated.", "The remaining notes are on the crystal's structure and ground state.", "The gap in r²SCAN is typically 20 to 30% too narrow, by our tests."], "caution": "Some of these results are doubtful; see the notes after them.", "structure": {"cell": {"a": 9.881, "b": 5.725, "c": 7.398, "beta": 94.57}, "sites": [["K", "2a", 0, 0, 0], ["K", "4i", 0.331, 0, 0.3125], ["Ca", "2c", 0, 0, 0.5], ["H", "2b", 0, 0.5, 0], ["P", "4i", 0.3396, 0, 0.7529], ["O", "4i", 0.1847, 0, 0.7204], ["O", "4i", 0.3789, 0, 0.9627], ["O", "8j", 0.099, 0.2801, 0.3281]], "relaxed_in": "r²SCAN", "starting_structure": "a calculated one from the Materials Project"}, "values": {"net_doping_per_cm3": [1e+18, 1e+19, 1e+20, 1e+21], "seebeck_coefficient_microvolt_per_K": {"300 K": [-409, -218, -71, null], "600 K": [-499, -303, -128, null], "900 K": [-552, -355, -170, null]}, "seebeck_coefficient_with_scattering_by_density_of_states_microvolt_per_K": {"300 K": [-360, -175, -46, null], "600 K": [-450, -256, -91, null], "900 K": [-502, -306, -127, null]}, "seebeck_coefficient_by_axis_microvolt_per_K": {"best conducting": {"300 K": [-409, -218, -71, null], "600 K": [-498, -303, -127, null], "900 K": [-552, -354, -170, null]}, "second": {"300 K": [-409, -218, -71, null], "600 K": [-499, -303, -128, null], "900 K": [-553, -356, -171, null]}, "third": {"300 K": [-409, -218, -71, null], "600 K": [-499, -303, -128, null], "900 K": [-552, -355, -170, null]}}, "conductivity_over_relaxation_time_1e18_per_ohm_m_s": {"300 K": [0.054, 0.53, 5.2, null], "600 K": [0.052, 0.52, 5.1, null], "900 K": [0.051, 0.51, 5.0, null]}, "conductivity_over_relaxation_time_by_axis_1e18_per_ohm_m_s": {"best conducting": {"300 K": [0.056, 0.56, 5.4, null], "600 K": [0.055, 0.55, 5.3, null], "900 K": [0.053, 0.53, 5.2, null]}, "second": {"300 K": [0.052, 0.52, 5.0, null], "600 K": [0.051, 0.51, 5.0, null], "900 K": [0.05, 0.5, 4.9, null]}, "third": {"300 K": [0.052, 0.52, 5.0, null], "600 K": [0.051, 0.51, 4.9, null], "900 K": [0.05, 0.5, 4.8, null]}}, "fermi_level_above_the_conduction_band_bottom_eV": {"300 K": [-0.06, 0.01, 0.15, null], "600 K": [-0.17, -0.04, 0.13, null], "900 K": [-0.3, -0.12, 0.1, null]}, "conductivity_mass_in_electron_masses": {"300 K": [0.53, 0.53, 0.55, null], "600 K": [0.54, 0.54, 0.55, null], "900 K": [0.55, 0.55, 0.57, null]}, "seebeck_mass_in_electron_masses": {"300 K": [0.52, 0.52, 0.52, null], "600 K": [0.52, 0.52, 0.53, null], "900 K": [0.53, 0.53, 0.53, null]}, "highest_power_factor_over_relaxation_time_1e10_W_per_m_K2_s": {"300 K": 3.0, "600 K": 8.3, "900 K": 15}, "doping_at_that_power_factor_per_cm3": {"300 K": 3e+19, "600 K": 9e+19, "900 K": 2e+20}, "seebeck_coefficient_at_that_power_factor_microvolt_per_K": {"300 K": -131, "600 K": -133, "900 K": -136}, "gap_of_these_bands_eV": 5.85}, "ground_state": {"method": "r²SCAN", "program": "dft", "energy_above_hull_meV_per_atom": 0, "magnetic_order": "none"}, "notes_on_the_results": {"notes": ["The bands have a gap of 5.85 eV, against a gap of 5.85 eV without spin–orbit coupling.", "Within 0.3 eV of their bottom, the conduction bands have minima at Γ (one valley).", "A null Seebeck coefficient at one doping is where the Fermi level would lie over 0.5 eV beyond the gap, which wasn't calculated."]}, "run_times": {"this_property": ["r²SCAN+SOC single point with band energies, 3 runs (15 atoms, 48 k-points): from 13 s (bands at 57 k-points) to 25 s (bands at 87 k-points) on 16 vCPUs (AMD EPYC), summing to 52 s.", "BoltzTraP2, band interpolation and Boltzmann transport (15 atoms, 7 bands, 157 irreducible k-points): 6 s on 4 vCPUs (AMD EPYC).", "BoltzTraP2, band interpolation and search for valleys (15 atoms, 7 bands, 157 irreducible k-points): 3 s on 4 vCPUs (AMD EPYC).", "Together these used 14 vCPU-minutes."]}}